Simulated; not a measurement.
{"formula": "KGaH4", "space_group": "Pnma", "property": "orbital make-up of the electronic states", "method": {"name": "r²SCAN, with Löwdin's projections of the states", "program": "our DFT code", "known_error": "In our tests on 61 crystals, our DFT code and VASP agreed within 0.05 eV on a centre and 1 point on a share nine times in ten, but another choice of orbitals often changes a share by 10 to 60% of itself, and typically moves a centre by 0.1 eV, or by 0.3 for an early metal's d and 0.7 for a metal's p."}, "notes": ["Our DFT code projects the states on free atoms' orbitals, made orthogonal by Löwdin's method, and our own script averages over energy, so counts and shares are approximate.", "A shell's centre is the mean energy of the middle 80% of its filled states, over all its element's atoms, and its marks are the means around their 10% and 90% points. Its count includes its share of the bonds, so a formally empty shell has one too.", "Energies are from the valence-band top, and states are counted down to −12 eV, or −17 for K 3p, Ga 4s and Ga 4p. A shell may have gaps between its marks, so its centre is a mean and needn't be a level. Weight in a distant band can pull a mark far out, and the centre too.", "The shares of the highest filled and the lowest empty state are means over any states that are degenerate with them. Those within 0.3 eV can differ, since a flatter band nearby can outweigh that state.", "The rest of the states lies in shells that aren't named, such as most elements' outer s, or in no orbital, as between the atoms. Most metals' empty p shells aren't projected on, so their neighbours' counts and shares take in part of that weight.", "The remaining notes are on the crystal's structure and ground state.", "The gap in r²SCAN is typically 20 to 30% too narrow, by our tests."], "values": {"filled_shells": {"K 3p": {"electrons_per_atom": 6.0, "centre_eV": -11.77, "lower_mark_eV": -11.9, "upper_mark_eV": -11.7}, "Ga 4s": {"electrons_per_atom": 0.9, "centre_eV": -5.35, "lower_mark_eV": -5.7, "upper_mark_eV": -5.1}, "Ga 4p": {"electrons_per_atom": 2.2, "centre_eV": -0.83, "lower_mark_eV": -1.6, "upper_mark_eV": -0.2}, "H 1s": {"electrons_per_atom": 1.2, "centre_eV": -1.45, "lower_mark_eV": -5.4, "upper_mark_eV": -0.2}}, "shares_within_0.3_eV_of_the_valence_band_top_percent": {"H 1s": 67, "Ga 4p": 31, "the rest": 2}, "shares_within_0.3_eV_of_the_conduction_band_bottom_percent": {"Ga 4p": 30, "H 1s": 22, "Ga 4s": 16, "the rest": 32}, "shares_of_the_highest_filled_state_percent": {"H 1s": 70, "Ga 4p": 28, "the rest": 2}, "shares_of_the_lowest_empty_state_percent": {"Ga 4s": 31, "H 1s": 20, "Ga 4p": 14, "the rest": 35}}, "structure": {"cell": {"a": 8.944, "b": 5.511, "c": 7.213}, "sites": [["K", "4c", 0.1793, 0.25, 0.1651], ["Ga", "4c", 0.0668, 0.25, 0.6905], ["H", "4c", 0.1998, 0.25, 0.546], ["H", "4c", 0.4078, 0.25, 0.904], ["H", "8d", 0.0835, 0.0175, 0.8198]], "relaxed_in": "r²SCAN", "starting_structure": "a measured one, of the deuterated compound, from the Crystallography Open Database"}, "ground_state": {"method": "r²SCAN", "program": "our DFT code", "energy_above_hull_meV_per_atom": 0, "magnetic_order": "none"}, "notes_on_the_results": {"notes": ["The highest energy at which K 3p holds most of the states is −11.70 eV, and the next band begins 5.60 eV above that.", "The remaining notes are on the crystal's structure and ground state.", "An estimate puts this formula's other structure higher. It rests on a stored DFT result in ABINIT's r²SCAN, shifted by a fit to the scale of our DFT code's r²SCAN. Only the shift depends on a structure that a learned potential relaxed."]}, "run_times": {"this_property": ["Our DFT code, r²SCAN single point with density of states (24 atoms, 60 k-points, 560-point k-mesh for the density of states): 20 s on 16 vCPUs (AMD EPYC)."]}}